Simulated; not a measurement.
{"formula": "La5Sb2", "space_group": "C2/c", "property": "relaxed structure and formation energy", "method": {"name": "r²SCAN+rVV10", "program": "dft", "known_error": "On compounds with a large volume per atom in our tests, it missed measured formation enthalpies by 0.06 eV per atom and volumes by 1.7% on average. Its competing phases and elements may have used any of our builds. Put on one zero, their energies agreed within 0.13 meV per atom in nine of ten, but about one magnetic run in fifty ended in another state."}, "notes": ["A learned potential took the relaxation's first steps, and DFT finished it. No distortion of lower symmetry was looked for, except any that an order of spins or orbitals brings, so the crystal may be unstable against one.", "The values with spin–orbit coupling rest on a further run, with no atom moved and the spins started along c. All the others leave it out.", "The hull is built from a list of measured and predicted phases of these elements, in the same method. Most of those were relaxed by a learned potential and then loosely by DFT, which in a few left the potential's cell as it was.", "The states at the Fermi level are averaged over about 0.1 eV.", "A label such as La1 counts that element's sites, in the structure's order.", "The formation energy is relative to double hcp La and rhombohedral Sb.", "Our list of phases has no other structure of this formula, so none was compared.", "r²SCAN+rVV10 can give a metal moments that are too large, or that the real one lacks, and can choose the wrong order."], "caution": "Some of these results are doubtful; see the notes after them.", "values": {"formation_energy_eV_per_atom": -0.848, "energy_above_hull_meV_per_atom": 88, "cohesive_energy_eV_per_atom": 4.67, "band_gap_eV": 0.0, "states_at_fermi_level_per_eV_per_atom": 0.72, "unenhanced_sommerfeld_coefficient_mJ_per_K2_per_mol_of_atoms": 1.71, "density_g_per_cm3": 6.45, "volume_Å3_per_atom": 34.47, "magnetic_order": "antiferromagnetic", "kind_of_order_is_decided_in_this_method": false, "net_moment_μB_per_formula_unit": 0.0, "formation_energy_with_spin_orbit_eV_per_atom": -0.849, "band_gap_with_spin_orbit_eV": 0.0, "states_at_fermi_level_with_spin_orbit_per_eV_per_atom": 0.73, "dimensions_of_bonding": 3, "is_polar": false, "nearest_neighbours_Å": {"La–Sb": 3.21}, "neighbours": {"La1": "4 Sb (2 at 3.21 and 2 at 3.23 Å) and 8 La at 3.55 to 4.01 Å", "La2": "4 Sb at 3.32 to 3.68 Å and 7 La at 3.55 to 4.01 Å", "La3": "3 Sb (1 at 3.28, 1 at 3.31 and 1 at 3.34 Å) and 7 La at 3.60 to 4.01 Å", "Sb": "9 La at 3.21 to 3.68 Å"}, "lowest_mixture_of_other_formulas": [{"formula": "La2Sb", "space_group": "I4/mmm", "share_of_atoms": 0.857, "formation_energy_eV_per_atom": -1.091, "structure_is_from": "the Materials Project"}, {"formula": "La", "share_of_atoms": 0.143}], "energy_above_that_mixture_meV_per_atom": 88}, "structure": {"cell": {"a": 17.149, "b": 6.521, "c": 8.681, "beta": 96.09}, "sites": [["La", "4e", 0, 0.158, 0.25], ["La", "8f", 0.0898, 0.3605, 0.9324], ["La", "8f", 0.2323, 0.0721, 0.3275], ["Sb", "8f", 0.1039, 0.1666, 0.5828]], "relaxed_in": "r²SCAN+rVV10", "before_relaxation": {"source": "a calculated one from the Alexandria database", "space_group": "C2/c", "cell": {"a": 17.071, "b": 6.397, "c": 8.769, "beta": 95.47}, "sites": [["La", "4e", 0, 0.1655, 0.25], ["La", "8f", 0.0904, 0.3475, 0.934], ["La", "8f", 0.2314, 0.0708, 0.3251], ["Sb", "8f", 0.1029, 0.1728, 0.581]]}}, "notes_on_the_results": {"notes": ["The magnetic order is undecided, since the lowest states are too close to rank with confidence."]}, "run_times": {"relaxation_and_ground_state": ["The learned potential PET-MAD, first guess at the structure, which DFT may not use (14 atoms): 14 s on 4 vCPUs (AMD EPYC).", "r²SCAN+rVV10 single point (14 atoms, 24 k-points, spin-polarised): 2.4 min on 4 vCPUs (Intel Xeon).", "r²SCAN+rVV10 single point, 80 runs: from 12 s (14 atoms, 100 k-points, light settings) to 8.1 min (14 atoms, 100 k-points, spin-polarised, light settings) on 16 vCPUs, summing to 4.1 h.", "r²SCAN+rVV10 relaxation, 2 runs (spin-polarised): 3.0 min (14 atoms, 100 k-points, 6 steps) and 5.0 min (28 atoms, 50 k-points, 7 steps) on 16 vCPUs (Intel Xeon).", "r²SCAN+rVV10 single point with band energies (28 atoms, 120 k-points, bands at 102 k-points, spin-polarised): 9.5 min on 16 vCPUs (Intel Xeon).", "r²SCAN+rVV10 single point with density of states (28 atoms, 30 k-points, 240-point k-mesh for the density of states, spin-polarised): 2.4 min on 16 vCPUs (Intel Xeon).", "r²SCAN+rVV10+SOC single point with density of states (28 atoms, 30 k-points, 240-point k-mesh for the density of states): 28 min on 16 vCPUs (Intel Xeon).", "Together these used 79 vCPU-hours."]}}